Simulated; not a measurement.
{"series": "Guests put into the same voids of amorphous Co₅₅W₄₅", "what_changes": "the guest", "about": "These values are gathered from the members' own records, and the series may have further members that aren't given here. A pair of members is compared in the methods that have both. The methods disagree on it if two put it in opposite orders, each by more than any stated margin, and it's otherwise too close to tell if one is within that margin. Signs are counted likewise. A percentage is null where the mean size is within the margin. Agreement between methods doesn't show that they're right.", "quantities": [{"quantity": "the mean solution energy of an extra atom that was put into a void, against its element, in eV", "methods_and_checks": ["Plane-wave PAW DFT, on paths that a learned potential proposed, in cells of 100 to 120 atoms that learned potentials quenched. The other methods are single points on them, and PBEsol's and RPBE's are scaled to their own volumes. This missed its check. In 16 scored cases in glasses of metals alone, the main method's mean barrier was on average 48% from the measured activation energy of diffusion (Hahn et al., 1987; Dörner and Mehrer, 1991; Sharma et al., 1994; Faupel et al., 2003; Rigoni et al., 2024), and too low in all, where our mark was 20%. So these single hops' barriers and rates shouldn't be taken for those of long-range diffusion. Changes between guests in one glass were off by a mean of 0.18 eV, or 65% of their measured size, and 8 of the 8 over 0.3 eV had the right sign. Ag's mean barrier in CuZr was 32% over a doubtful measurement that we had set aside beforehand. No solution energy was checked. Sites differ, so in nitrides and carbides a case's mean solution energy has a standard error of about 0.24 eV (34% of its typical size), and its mean barrier one of 0.23 eV (18%). In other hosts those are 0.16 eV (26%) and 0.18 eV (16%)."]}, {"quantity": "the mean barrier of the lowest single hop that was found from where it came to rest, in eV", "methods_and_checks": ["Plane-wave PAW DFT, on paths that a learned potential proposed, in cells of 100 to 120 atoms that learned potentials quenched. The other methods are single points on them, and PBEsol's and RPBE's are scaled to their own volumes. This missed its check. In 16 scored cases in glasses of metals alone, the main method's mean barrier was on average 48% from the measured activation energy of diffusion (Hahn et al., 1987; Dörner and Mehrer, 1991; Sharma et al., 1994; Faupel et al., 2003; Rigoni et al., 2024), and too low in all, where our mark was 20%. So these single hops' barriers and rates shouldn't be taken for those of long-range diffusion. Changes between guests in one glass were off by a mean of 0.18 eV, or 65% of their measured size, and 8 of the 8 over 0.3 eV had the right sign. Ag's mean barrier in CuZr was 32% over a doubtful measurement that we had set aside beforehand. No solution energy was checked. Sites differ, so in nitrides and carbides a case's mean solution energy has a standard error of about 0.24 eV (34% of its typical size), and its mean barrier one of 0.23 eV (18%). In other hosts those are 0.16 eV (26%) and 0.18 eV (16%)."]}, {"quantity": "the mean energy at that hop's top, against the guest's element, in eV", "methods_and_checks": ["Plane-wave PAW DFT, on paths that a learned potential proposed, in cells of 100 to 120 atoms that learned potentials quenched. The other methods are single points on them, and PBEsol's and RPBE's are scaled to their own volumes. This missed its check. In 16 scored cases in glasses of metals alone, the main method's mean barrier was on average 48% from the measured activation energy of diffusion (Hahn et al., 1987; Dörner and Mehrer, 1991; Sharma et al., 1994; Faupel et al., 2003; Rigoni et al., 2024), and too low in all, where our mark was 20%. So these single hops' barriers and rates shouldn't be taken for those of long-range diffusion. Changes between guests in one glass were off by a mean of 0.18 eV, or 65% of their measured size, and 8 of the 8 over 0.3 eV had the right sign. Ag's mean barrier in CuZr was 32% over a doubtful measurement that we had set aside beforehand. No solution energy was checked. Sites differ, so in nitrides and carbides a case's mean solution energy has a standard error of about 0.24 eV (34% of its typical size), and its mean barrier one of 0.23 eV (18%). In other hosts those are 0.16 eV (26%) and 0.18 eV (16%)."]}]}